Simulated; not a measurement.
{"formula": "ZrTi2Al3", "space_group": "Cmmm", "property": "relaxed structure and formation energy", "method": {"name": "r²SCAN", "program": "dft", "known_error": "On alloys and other crystals with few anions or none in our tests, it missed measured formation enthalpies by 0.05 eV per atom and volumes by 1.5% on average. Its competing phases and elements may have used any of our builds. Put on one zero, their energies agreed within 0.13 meV per atom in nine of ten, but about one magnetic run in fifty ended in another state."}, "notes": ["A learned potential took the relaxation's first steps, and DFT finished it. No distortion of lower symmetry was looked for, except any that an order of spins or orbitals brings, so the crystal may be unstable against one.", "The hull is built from a list of measured and predicted phases of these elements, in the same method. Most of those were relaxed by a learned potential and then loosely by DFT, which in a few left the potential's cell as it was.", "In our tests the cohesive energies of 22 transition metals missed by 0.4 eV per atom on average, and a compound carries its elements' errors in proportion.", "The states at the Fermi level are averaged over about 0.1 eV.", "A label such as Al1 counts that element's sites, in the structure's order.", "The formation energy is relative to ω-Zr (lower in r²SCAN than its usual form), ω-Ti (lower in r²SCAN than its usual form) and fcc Al.", "Our list of phases has no other structure of this formula, so none was compared.", "r²SCAN can give a metal moments that are too large, or that the real one lacks, and can choose the wrong order."], "structure": {"cell": {"a": 4.066, "b": 12.191, "c": 4.17}, "sites": [["Zr", "2a", 0, 0, 0], ["Ti", "4i", 0, 0.3266, 0], ["Al", "2c", 0.5, 0, 0.5], ["Al", "4j", 0, 0.1692, 0.5]], "relaxed_in": "r²SCAN", "before_relaxation": {"source": "a calculated one from the Alexandria database", "space_group": "Cmmm", "cell": {"a": 4.075, "b": 12.303, "c": 4.131}, "sites": [["Zr", "2a", 0, 0, 0], ["Ti", "4i", 0, 0.3279, 0], ["Al", "2c", 0.5, 0, 0.5], ["Al", "4j", 0, 0.1708, 0.5]]}}, "values": {"formation_energy_eV_per_atom": -0.456, "energy_above_hull_meV_per_atom": 21, "cohesive_energy_eV_per_atom": 4.76, "band_gap_eV": 0.0, "states_at_fermi_level_per_eV_per_atom": 0.48, "unenhanced_sommerfeld_coefficient_mJ_per_K2_per_mol_of_atoms": 1.13, "density_g_per_cm3": 4.3, "volume_Å3_per_atom": 17.23, "magnetic_order": "antiferromagnetic", "kind_of_order_is_decided_in_this_method": true, "net_moment_μB_per_formula_unit": 0.0, "dimensions_of_bonding": 3, "is_polar": false, "nearest_neighbours_Å": {"Ti–Ti": 2.76, "Al–Al": 2.83, "Zr–Al": 2.91}, "neighbours": {"Zr": "8 Al (4 at 2.91 and 4 at 2.93 Å) and 4 Ti at 2.93 Å [cuboctahedron]", "Ti": "2 Ti at 2.76 Å, 8 Al (2 at 2.83, 4 at 2.91 and 2 at 2.97 Å) and 2 Zr at 2.93 Å [cuboctahedron]", "Al1": "4 Al at 2.90 Å, 4 Zr at 2.91 Å and 4 Ti at 2.97 Å [cuboctahedron]", "Al2": "4 Al (2 at 2.83 and 2 at 2.90 Å), 6 Ti (2 at 2.83 and 4 at 2.91 Å) and 2 Zr at 2.93 Å [cuboctahedron]"}, "lowest_mixture_of_other_formulas": [{"formula": "TiAl", "space_group": "P4/mmm", "share_of_atoms": 0.583, "formation_energy_eV_per_atom": -0.444, "structure_is_from": "the Materials Project"}, {"formula": "Zr6Al7", "space_group": "R-3m", "share_of_atoms": 0.361, "formation_energy_eV_per_atom": -0.558, "structure_is_by_analogy": true}, {"formula": "Ti3Al", "space_group": "P6_3/mmc", "share_of_atoms": 0.056, "formation_energy_eV_per_atom": -0.296, "structure_is_from": "the Materials Project"}], "energy_above_that_mixture_meV_per_atom": 21}, "notes_on_the_results": {"notes": ["The relaxed crystal is itself among the listed phases, one from Alexandria."]}, "run_times": {"relaxation_and_ground_state": ["The learned potential PET-MAD, first guess at the structure, which DFT may not use (6 atoms): 12 s on 4 vCPUs (AMD EPYC).", "r²SCAN single point, 11 runs: from 5 s (6 atoms, 288 k-points, light settings) to 29 s (12 atoms, 144 k-points, spin-polarised, light settings) on 4 vCPUs (AMD EPYC), summing to 2.9 min.", "r²SCAN single point, 7 runs (spin-polarised): from 8 s (12 atoms, 144 k-points, light settings) to 23 s (12 atoms, 480 k-points) on 16 vCPUs (AMD EPYC), summing to 81 s.", "r²SCAN relaxation, 4 runs (spin-polarised): from 21 s (6 atoms, 378 k-points, 6 steps) to 40 s (12 atoms, 480 k-points, 4 steps) on 16 vCPUs (AMD EPYC), summing to 1.8 min.", "r²SCAN single point with band energies (12 atoms, 480 k-points, bands at 187 k-points, spin-polarised): 18 s on 16 vCPUs (AMD EPYC).", "Together these used 67 vCPU-minutes."]}}